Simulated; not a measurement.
{"formula": "Ag3ClF5", "space_group": "C2/m", "property": "orbital make-up of the electronic states", "method": {"name": "r²SCAN, with Löwdin's projections of the states", "program": "our DFT code", "known_error": "In our tests on 61 crystals, our DFT code and VASP agreed within 0.05 eV on a centre and 1 point on a share nine times in ten, but another choice of orbitals often changes a share by 10 to 60% of itself, and typically moves a centre by 0.1 eV, or by 0.3 for an early metal's d and 0.7 for a metal's p."}, "notes": ["Our DFT code projects the states on free atoms' orbitals, made orthogonal by Löwdin's method, and our own script averages over energy, so counts and shares are approximate.", "A shell's centre is the mean energy of the middle 80% of its filled states, over all its element's atoms, and its marks are the means around their 10% and 90% points. Its count includes its share of the bonds, so a formally empty shell has one too.", "What a shell has below the lowest energy that is counted, as in the 2s bands of N, O and F, is left out, so its count can be short.", "Energies are from the Fermi level, and states are counted down to −12 eV. A shell may have gaps between its marks, so its centre is a mean and needn't be a level. Weight in a distant band can pull a mark far out, and the centre too.", "Densities of states are of both spins, and are converged to about 5%, except beside narrow peaks and in dips. Those at the Fermi level are averaged over about 0.1 eV, so beside a steep edge they take in its tail.", "The rest of the states lies in shells that aren't named, such as most elements' outer s, or in no orbital, as between the atoms. Most metals' empty p shells aren't projected on, so their neighbours' counts and shares take in part of that weight.", "The remaining notes are on the crystal's structure and ground state.", "Without a U, r²SCAN can turn an insulating oxide or halide with moments into a metal.", "r²SCAN can give a metal moments that are too large, or that the real one lacks, and can choose the wrong order."], "values": {"filled_shells": {"Ag 4d": {"electrons_per_atom": 9.4, "centre_eV": -2.83, "lower_mark_eV": -5.2, "upper_mark_eV": -1.0}, "Cl 3p": {"electrons_per_atom": 5.4, "centre_eV": -3.19, "lower_mark_eV": -5.5, "upper_mark_eV": -1.0}, "F 2p": {"electrons_per_atom": 5.6, "centre_eV": -3.55, "lower_mark_eV": -5.5, "upper_mark_eV": -1.3}}, "states_at_the_fermi_level_per_eV_per_atom": 0.22, "mean_states_per_eV_per_atom_in_ranges_from_the_fermi_level": {"−1.5 to 0 eV": 0.7, "−0.3 to 0 eV": 0.37, "0 to 0.3 eV": 0.21, "0 to 1.5 eV": 0.22}, "shares_at_the_fermi_level_percent": {"Ag 4d": 49, "F 2p": 32, "Cl 3p": 17, "the rest": 3}, "states_at_the_fermi_level_per_eV_per_atom_of_its_element": {"Ag 4d": 0.32, "Cl 3p": 0.33, "F 2p": 0.13}}, "structure": {"cell": {"a": 10.372, "b": 6.947, "c": 8.459, "beta": 109.38}, "sites": [["Ag", "2a", 0, 0, 0], ["Ag", "2c", 0, 0, 0.5], ["Ag", "4i", 0.3299, 0, 0.8324], ["Ag", "4i", 0.3606, 0, 0.3098], ["Cl", "4i", 0.1298, 0, 0.3065], ["F", "4g", 0, 0.2977, 0], ["F", "4i", 0.239, 0, 1.0092], ["F", "4i", 0.427, 0, 0.6527], ["F", "8j", 0.1469, 0.2041, 0.6819]], "relaxed_in": "r²SCAN", "starting_structure": "a calculated one from the Alexandria database"}, "ground_state": {"method": "r²SCAN", "program": "our DFT code", "energy_above_hull_meV_per_atom": 41, "magnetic_order": "ferrimagnetic", "kind_of_order_is_decided_in_this_method": false}, "notes_on_the_results": {"notes": ["Within 1.5 eV of the Fermi level the density of states, per eV and atom and averaged over about 0.1 eV, is highest (1.56) at the lower end of that range. Within 1.5 eV of the Fermi level it is lowest (0.000) at the upper end of that range."]}, "run_times": {"this_property": ["Our DFT code, r²SCAN single point with density of states (18 atoms, 245 k-points, 1,296-point k-mesh for the density of states, spin-polarised): 4.4 min on 16 vCPUs (Intel Xeon)."]}}